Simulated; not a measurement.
{"formula": "Ba6Au2NS", "space_group": "P2_1/c", "property": "relaxed structure and formation energy", "method": {"name": "r²SCAN+rVV10", "program": "dft"}, "notes": ["A learned potential took the relaxation's first steps, and DFT finished it. No distortion of lower symmetry was looked for, except any that an order of spins or orbitals brings, so the crystal may be unstable against one.", "The values with spin–orbit coupling rest on a further run, with no atom moved. All the others leave it out.", "The hull is built from a list of measured and predicted phases of these elements, in the same method. Most of those were relaxed by a learned potential and then loosely by DFT, which in a few left the potential's cell as it was.", "In our tests the cohesive energies of 22 transition metals missed by 0.4 eV per atom on average, and a compound carries its elements' errors in proportion.", "The states at the Fermi level are averaged over about 0.1 eV.", "A label such as Ba1 counts that element's sites, in the structure's order.", "The formation energy is relative to bcc Ba, fcc Au, N₂ molecules and orthorhombic S₈.", "Our list of phases has no other structure of this formula, so none was compared."], "structure": {"cell": {"a": 7.645, "b": 8.23, "c": 13.32, "beta": 123.97}, "sites": [["Ba", "4e", 0.1248, 0.0387, 0.2335], ["Ba", "4e", 0.2289, 0.7073, 0.0602], ["Ba", "4e", 0.3493, 0.1766, 0.0529], ["Au", "4e", 0.2912, 0.0865, 0.753], ["N", "2a", 0, 0, 0], ["S", "2d", 0.5, 0, 0.5]], "relaxed_in": "r²SCAN+rVV10", "before_relaxation": {"source": "a calculated one from the Alexandria database", "space_group": "P2_1/c", "cell": {"a": 7.749, "b": 8.408, "c": 13.605, "beta": 123.98}, "sites": [["Ba", "4e", 0.1217, 0.0352, 0.2343], ["Ba", "4e", 0.2305, 0.7075, 0.059], ["Ba", "4e", 0.3509, 0.178, 0.0543], ["Au", "4e", 0.2913, 0.0888, 0.7516], ["N", "2a", 0, 0, 0], ["S", "2d", 0.5, 0, 0.5]]}}, "values": {"formation_energy_eV_per_atom": -0.925, "energy_above_hull_meV_per_atom": 70, "cohesive_energy_eV_per_atom": 3.81, "band_gap_eV": 0.0, "states_at_fermi_level_per_eV_per_atom": 0.71, "unenhanced_sommerfeld_coefficient_mJ_per_K2_per_mol_of_atoms": 1.68, "density_g_per_cm3": 6.04, "volume_Å3_per_atom": 34.75, "magnetic_order": "none", "formation_energy_with_spin_orbit_eV_per_atom": -0.926, "band_gap_with_spin_orbit_eV": 0.0, "states_at_fermi_level_with_spin_orbit_per_eV_per_atom": 0.75, "dimensions_of_bonding": 3, "is_polar": false, "nearest_neighbours_Å": {"Ba–N": 2.71, "Ba–S": 3.09, "Ba–Au": 3.29}, "neighbours": {"Ba1": "1 N at 2.71 Å, 1 S at 3.09 Å and 2 Au at 3.29 and 3.44 Å", "Ba2": "1 N at 2.82 Å, 1 S at 3.12 Å, 3 Au (1 at 3.36, 1 at 3.51 and 1 at 3.96 Å) and 4 Ba at 3.89 to 3.98 Å", "Ba3": "1 N at 2.76 Å, 1 S at 3.13 Å, 3 Au (1 at 3.32, 1 at 3.52 and 1 at 3.84 Å) and 4 Ba at 3.83 to 3.98 Å", "Au": "8 Ba at 3.29 to 3.96 Å", "N": "6 Ba (2 at 2.71, 2 at 2.76 and 2 at 2.82 Å) [NBa₆ octahedron]", "S": "6 Ba (2 at 3.09, 2 at 3.12 and 2 at 3.13 Å) [SBa₆ octahedron]"}, "lowest_mixture_of_other_formulas": [{"formula": "Ba3Au2", "space_group": "R-3", "share_of_atoms": 0.5, "formation_energy_eV_per_atom": -0.629, "structure_is_from": "the Materials Project"}, {"formula": "Ba2N", "space_group": "R-3m", "share_of_atoms": 0.3, "formation_energy_eV_per_atom": -0.637, "structure_is_from": "the Materials Project"}, {"formula": "BaS", "space_group": "Fm-3m", "share_of_atoms": 0.2, "formation_energy_eV_per_atom": -2.448, "structure_is_from": "the Materials Project"}], "energy_above_that_mixture_meV_per_atom": 70}, "notes_on_the_results": {"notes": ["No moments survive from a start with parallel spins."], "on_the_method": {"known_error": "On compounds with a large volume per atom in our tests, it missed measured formation enthalpies by 0.06 eV per atom and volumes by 1.7% on average. Its competing phases and elements may have used any of our builds. Put on one zero, their energies agreed within 0.13 meV per atom in nine of ten, but about one magnetic run in fifty ended in another state."}}, "run_times": {"relaxation_and_ground_state": ["The learned potential PET-MAD, first guess at the structure, which DFT may not use (20 atoms): 17 s on 4 vCPUs (AMD EPYC).", "r²SCAN+rVV10 single point, 4 runs (20 atoms): from 19 s (60 k-points, light settings) to 40 s (60 k-points, spin-polarised, light settings) on 16 vCPUs, summing to 2.2 min.", "r²SCAN+rVV10 relaxation (20 atoms, 60 k-points, 5 steps): 22 s on 16 vCPUs (Intel Xeon).", "r²SCAN+rVV10 single point with band energies (20 atoms, 72 k-points, bands at 119 k-points): 55 s on 16 vCPUs (Intel Xeon).", "r²SCAN+rVV10 single point with density of states (20 atoms, 36 k-points, 288-point k-mesh for the density of states): 44 s on 16 vCPUs (Intel Xeon).", "r²SCAN+rVV10+SOC single point with density of states (20 atoms, 36 k-points, 288-point k-mesh for the density of states): 2.1 min on 16 vCPUs (Intel Xeon).", "Together these used 1.7 vCPU-hours."]}}